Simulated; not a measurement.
{"formula": "YBe13", "space_group": "Fm-3c", "property": "optical response and colour of a metal", "method": {"name": "r²SCAN", "program": "dft", "known_error": "In our tests on 21 metals, its reflectance near 633 nm missed the measured one by 4 percentage points in the median, but by 19 to 28 in copper, TiN and AuAl₂, and in an earlier test by 38 in VN."}, "notes": ["The spectrum is that of independent particles, without local fields or spin–orbit coupling. The free electrons' damping isn't calculated, but taken as 0.1 eV. The transitions between bands are smeared by 0.1 eV, and their lifetimes, which would smooth peaks and dips, are left out.", "A reflectance is a flat surface's at normal incidence, and the colour is that of its mirror reflection in daylight. They and ε are means over polarisations. The film is free-standing and has that mean ε, and the sunlight is AM1.5G. The sphere is far smaller than the wavelength, and a value for a range is a mean over photon energy.", "The lowest plasmon is taken as the first energy at which ε₁ rises through zero with an ε₂ under 2, or under 5 if that zero is sharp. The strongest peak of energy loss can lie far higher. Over 8 eV ε₁ often grazes zero, so the plasmon can be many eV wide, and another zero could have counted. Its energy hasn't been tested against measurement."], "structure": {"cell": {"a": 10.19}, "sites": [["Y", "8a", 0.25, 0.25, 0.25], ["Be", "8b", 0, 0, 0], ["Be", "96i", 0, 0.1137, 0.1764]], "relaxed_in": "r²SCAN", "starting_structure": "a calculated one from the Materials Project"}, "values": {"unscreened_plasma_energy_of_free_electrons_eV": 4.21, "lowest_plasmon_eV": 17.53, "interband_onset_eV": null, "reflectance_percent": {"450 nm": 44, "550 nm": 49, "633 nm": 48, "650 nm": 48}, "permittivity_at_633_nm": {"ε1": 3.9, "ε2": 17}, "interband_ε2": {"0.5 eV": 51, "0.75 eV": 19, "1 eV": 14, "1.25 eV": 14, "1.5 eV": 14, "2 eV": 17, "3 eV": 14, "5 eV": 11}, "colour_CIELAB": {"L*": 75, "a*": 0, "b*": 4, "C*": 4}, "sunlight_absorbed_by_an_opaque_piece_percent": 46, "daylight_through_a_10_nm_film_percent": 28, "absorption_of_a_small_sphere_in_water_um2_per_um3": {"400 to 700 nm": 15, "700 to 1350 nm": 8.3}, "mean_interband_ε2_from_800_to_2500_nm": 18}, "ground_state": {"method": "r²SCAN", "program": "dft", "energy_above_hull_meV_per_atom": 0, "magnetic_order": "none"}, "notes_on_the_results": {"notes": ["The mean ε₁ first rises through zero at 1.42 eV, but with an ε₂ of 14 that is too damped to count as a plasmon. The lowest zero that is sharp, or has little loss, is the plasmon at 17.53 eV.", "Up to 8 eV, the mean ε₂ of the transitions between bands has local peaks of 17 at 2.0 eV and 16 at 4.5 eV. It is already over 1 at 0.3 eV, the lowest energy that is looked at, so no onset is given. A clear window, in which it stays under 1 just above the plasmon, is looked for only where the plasmon lies under 5 eV.", "The absorption of a small sphere of it in water has no strong, clear peak between 0.5 and 5 eV, but rises to 48 μm² per μm³ by 5 eV. The sphere's plasmon needs ε₁ near −3.5 and a small ε₂."]}, "run_times": {"this_property": ["r²SCAN single point with independent-particle optics (28 atoms, 6×6×6 k-mesh, 101 empty bands): 5.6 min on 4 vCPUs (AMD EPYC)."]}}